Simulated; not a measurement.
{"formula": "Sc2TiO5", "space_group": "Pnma", "property": "dielectric response", "method": {"name": "r²SCAN perturbation theory, at 0 K", "program": "dft", "known_error": "In our tests against measurements, in r²SCAN, electronic permittivities under 5, in transition metals' compounds, were typically 10% off (4 crystals), and static ones from 20 to 40 were 16% off (20, mostly measured at room temperature)."}, "notes": ["The indices and the reflectance, at normal incidence, hold well below the gap and above the vibrations, and the polarisability is by Clausius and Mossotti's relation. A single permittivity is a mean over directions, and the single index and the reflectance follow from the mean electronic permittivity. The principal indices are listed lowest first, and the birefringence is their spread.", "Tensors have x along a and y in the plane of a and b, and a Born tensor is that of the atom at its site's listed position, with a row for each direction of the field. An element's sites are numbered in the structure's order.", "The listed frequencies are harmonic, at Γ and transverse, with each degenerate set given once. Stability away from Γ wasn't calculated.", "The remaining notes are on the crystal's structure and ground state.", "In a wide-gap oxide of Ti, V, Nb, Ta, Mo or W, the gap in r²SCAN is typically 0 to 15% below the measured edge of absorption, by our tests."], "caution": "Some of these results are doubtful; see the notes after them.", "structure": {"cell": {"a": 7.02, "b": 3.515, "c": 14.432}, "sites": [["Sc", "4c", 0.0715, 0.25, 0.0968], ["Sc", "4c", 0.1484, 0.25, 0.7264], ["Ti", "4c", 0.1278, 0.25, 0.4285], ["O", "4c", 0.2879, 0.25, 0.3284], ["O", "4c", 0.353, 0.25, 0.5063], ["O", "4c", 0.3706, 0.25, 0.1486], ["O", "4c", 0.4232, 0.25, 0.6855], ["O", "4c", 0.4394, 0.25, 0.9461]], "relaxed_in": "r²SCAN", "starting_structure": "a calculated one from the Alexandria database"}, "values": {"static_permittivity": 31.3, "electronic_permittivity": 4.99, "ionic_permittivity": 26.3, "refractive_index": 2.23, "principal_refractive_indices": [2.15, 2.238, 2.311], "birefringence": 0.16, "reflectance_below_the_gap": 0.146, "electronic_polarisability_Å3_per_formula_unit": 12.1, "static_permittivity_tensor": [[31.5, 0, 0], [0, 25.4, 0], [0, 0, 37.0]], "electronic_permittivity_tensor": [[5.01, 0, 0], [0, 5.34, 0], [0, 0, 4.62]], "born_charges_e": [{"site": "Sc1", "mean": 3.8, "tensor": [[3.99, 0, 0.18], [0, 3.88, 0], [0.35, 0, 3.52]]}, {"site": "Sc2", "mean": 4.04, "tensor": [[3.83, 0, -0.45], [0, 4.16, 0], [-0.63, 0, 4.13]]}, {"site": "Ti", "mean": 5.54, "tensor": [[5.5, 0, -0.06], [0, 6.66, 0], [0.05, 0, 4.46]]}, {"site": "O1", "mean": -2.43, "tensor": [[-2.61, 0, 0.78], [0, -1.72, 0], [0.89, 0, -2.95]]}, {"site": "O2", "mean": -2.55, "tensor": [[-2.99, 0, -0.5], [0, -2.09, 0], [-0.74, 0, -2.56]]}, {"site": "O3", "mean": -2.69, "tensor": [[-2.94, 0, 0.44], [0, -2.84, 0], [0.37, 0, -2.29]]}, {"site": "O4", "mean": -2.67, "tensor": [[-3.07, 0, -0.33], [0, -2.38, 0], [0.06, 0, -2.56]]}, {"site": "O5", "mean": -3.05, "tensor": [[-1.71, 0, -0.36], [0, -5.68, 0], [-0.35, 0, -1.75]]}], "infrared_active_frequencies_cm-1": [103, 124, 126, 164, 175, 178, 183, 185, 207, 225, 231, 233, 270, 279, 297, 310, 335, 341, 341, 367, 387, 387, 393, 417, 450, 460, 487, 498, 541, 547, 584, 635, 642, 656, 663, 745, 754], "permittivity_that_each_adds": [0.0, 7.54, 0.19, 1.33, 0.04, 0.09, 0.0, 2.49, 2.97, 0.04, 0.01, 0.02, 1.02, 0.47, 3.28, 0.04, 0.25, 0.02, 1.66, 0.02, 1.03, 0.06, 0.17, 0.59, 0.47, 1.06, 0.23, 0.04, 0.01, 0.0, 0.19, 0.84, 0.01, 0.03, 0.04, 0.05, 0.03], "other_optical_frequencies_cm-1": [69, 89, 105, 107, 122, 141, 166, 173, 178, 181, 181, 188, 191, 197, 198, 210, 216, 217, 235, 259, 263, 277, 279, 285, 287, 290, 312, 349, 353, 370, 374, 377, 379, 385, 390, 402, 427, 440, 453, 462, 464, 466, 476, 514, 519, 522, 572, 580, 636, 641, 646, 683, 731, 731, 765, 801], "highest_polar_longitudinal_frequency_cm-1": 888}, "ground_state": {"method": "r²SCAN", "program": "dft", "energy_above_hull_meV_per_atom": 32, "magnetic_order": "none"}, "notes_on_the_results": {"notes": ["The k-mesh may be coarse for the vibrations. It wasn't refined further, since a small error in their forces would change the static permittivity by under 4%.", "Of the 26.3 that the ions add to the mean permittivity, 7.54 comes from the vibration at 124 cm⁻¹ (kinetic energy 71% O and 27% Sc), 3.28 from that at 297 cm⁻¹ (70% O, 15% Ti and 14% Sc) and 2.97 from that at 207 cm⁻¹ (75% O and 15% Sc). The polar vibrations' mean frequency, weighted by what each adds and taken over inverse squares, is 182 cm⁻¹.", "The lowest optical vibration's kinetic energy is 46% Sc, 30% O and 24% Ti, and the highest one's 82% O and 14% Ti.", "The structure's symmetry forbids piezoelectricity.", "The remaining notes are on the crystal's structure and ground state.", "The crystal lies 32 meV per atom above another structure of this formula, one from the Materials Project in space group Cmc2_1."]}, "run_times": {"this_property": ["r²SCAN DFPT Γ-point phonons, permittivity and Born charges with their ground state (32 atoms, 30 k-points, further k-points of its own for the field's response): 2.8 min on 16 vCPUs (Intel Xeon)."]}}